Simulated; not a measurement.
{"property": "binding of a point defect to a dislocation", "host": "GaAs", "host_structure": "zinc-blende", "dislocation": "perfect screw dislocation", "burgers_vector": "1/2⟨110⟩, 4.01 Å long", "line": "⟨110⟩", "form": "glide set, reconstructed with a double period, which in r²SCAN lies 0.04 eV/Å above the lowest form found", "defect": "interstitial F", "series": ["Interstitials at the perfect screw dislocation (glide set) in GaAs, by defect", "Interstitial F at the dislocations of GaAs, by dislocation"], "definition": "The defect's energy in the perfect crystal less that at its best place found at the core, each over the same cell without it, so that a positive value means attraction. The defect is defined by the atoms added and removed, and may take any shape. The main value has the Fermi level at the middle of each method's own gap, and on each side the charge that HSE06 makes stable there, among those found. The cores' own bands keep their filling.", "cell": "A periodic cell of 576 atoms, 16.0 Å long along the line, has two straight dislocations of opposite sign. Each lies 20 Å from the nearest other, and the cell was strained to cancel its mean stress, except along the line. They were begun undissociated, and the cell is too small for widely split partials. One dislocation takes the defect.", "method": "Plane-wave PAW DFT in our DFT code, at 0 K, with no vibrations or spin–orbit coupling. Every run has a cutoff of 330 eV (the middle of its fade, and below the program's default for many elements), with our DFT code's larger frozen core for As, and Gaussian smearing of 0.01 eV. r²SCAN relaxed the structures, at its own lattice. The values in HSE06 and a dielectric-dependent r²SCAN hybrid (8.6% exact exchange, which is 1/ε∞ in r²SCAN) are single points on those. Each supercell's energy follows our DFT code's search for lower electronic states, magnetic ones included. The reference is a perfect supercell of 576 atoms with the same length along the line. Forces are under 0.02 eV/Å, at the k-point (¼, ¼, ¼). Charged cells have Kumagai and Oba's correction, with r²SCAN's static permittivity (a mean of 13.7), and the two cells are aligned by the potential at the atoms farthest from the cores. A charge counts only where our own test finds its carriers bound to the defect, and not spread through the cell or along a core. A carrier that only a hybrid's own relaxation would trap is missed.", "search": "At the core the learned potential PET-MAD made 96 relaxations, from unlike hollows and other places and from random leaps. At each charge of the main search another learned potential relaxed 76 starts. DFT relaxed 12 structures: the lowest of those, and at other charges its own lowest, and some for their likeness to the crystal's best. The perfect crystal was searched likewise, with 8 in DFT.", "known_errors": "This kind of calculation missed its small check against measurements. In Si, r²SCAN binds neutral O 44% and neutral B 90% more strongly than measured, and neutral Au 53% more weakly, though measurements average over sites. A weaker check of sites, mostly against images of nitride alloys, passed with 9 of 10: in eight cases in GaN, AlN and diamond (four from one experiment) r²SCAN puts the solute on the observed side of the core, as its size alone would, and in GaN it picks the dislocation that gathers more Al, but not the one that gathers more Mg. Binding energies in other hosts, and the charge levels, are unchecked. In 15 repeats, a cell with 1.8 times the atoms changed r²SCAN's binding by 0.025 eV (3%) on average, and by up to 0.08 eV (20%) for a charged dopant in GaAs. In 5, a longer line changed it by 0.016 eV (1%) on average. In 29 random cases, two searches from different seeds, one twice as wide and neither with exchanges of atoms, gave main values within 0.05 eV in 25. For a vacancy and an interstitial in SiC they differed by 0.6 and 0.7 eV (19 and 66%). In 6 cases the energy at some charge differed by over 0.1 eV, so the other charges and the levels are less sure. On 67 bindings in 14 semiconductors, r²SCAN in VASP differed by 0.024 eV (2%) on average, and at most by 0.18 eV (43%), for Cu in InP. That leaves out five in which VASP ended in another spin state, and those in which it gave no value. In 58 tests of r²SCAN, PBEsol and RPBE on small cells, these settings gave forces within 0.5% of those at 600 eV with the default cores.", "charge": {"at_the_core": 1, "in_the_perfect_crystal": -1}, "binding_energy_eV": {"r²SCAN": 1.82, "HSE06": 1.98, "dielectric-dependent r²SCAN hybrid": 1.91}, "agreement": "All find attraction. They span 0.16 eV, or 8% of their mean size.", "by_charge": {"+1": {"r²SCAN at the core": "2 Ga at 1.98 Å, 0.0 μB", "r²SCAN in the perfect crystal": "1 As + 1 Ga at 1.87–1.95 Å, 0.0 μB, and metastable, as freeing carriers to a band gains 0.08 eV"}, "0": {"r²SCAN at the core": "changes the other dislocation's bonds, probably by passing carriers to it", "r²SCAN in the perfect crystal": "leaves holes in a band"}, "−1": {"r²SCAN at the core": "4 Ga at 2.02–2.51 Å, 0.0 μB, and metastable, as freeing carriers to a band gains 0.68 eV", "r²SCAN in the perfect crystal": "4 Ga at 2.30–2.33 Å, 0.0 μB"}, "−2": {"r²SCAN at the core": "changes the other dislocation's bonds, probably by passing carriers to it", "r²SCAN in the perfect crystal": "not calculated"}}, "charge_levels": {"about": "Transitions between the charges that count, in eV above the perfect crystal's valence edge, so with no shallow, hydrogen-like ones. HSE06 has only the charges that r²SCAN makes stable in or near its gap, at the core or in the crystal. The core's are given only within the window in which the clean core stays neutral, as judged by the clean array's bands and by opening a bond to trap two carriers. Here it's narrowed by a deeper trap, which separate runs found by relaxing a guest's charged form without the guest.", "r²SCAN": {"crystal's_gap": 0.96, "in_the_perfect_crystal": "none found", "window": [0.14, 0.79], "at_the_core": "none found", "binding_eV_with_the_Fermi_level_at_the_window's_ends": [2.5, 1.2]}, "HSE06": {"crystal's_gap": 1.36, "in_the_perfect_crystal": {"+1/−1": 0.23}, "window": [0.17, 1.1], "at_the_core": "none found", "binding_eV_with_the_Fermi_level_at_the_window's_ends": [2.88, 1.14]}}, "by_place": {"about": "r²SCAN's binding at each unlike place that it relaxed, with the charge −1 there and in the perfect crystal. It leaves out 1 where the defect didn't hold that charge or the other dislocation changed, which may be lower.", "columns": ["x from the core's middle (Å)", "y", "the clean site's volume (% over the crystal's)", "nearest atoms", "binding (eV)"], "rows": [[-2.9, -5.2, 1.7, "4 Ga at 2.02–2.51 Å", 0.18], [4.8, 1.4, -0.5, "3 Ga at 1.98–2.40 Å", 0.14], [6.3, -2.0, -0.3, "4 Ga at 2.21–2.55 Å", -0.04]]}, "structures_in_r²SCAN": {"about": "Of the main states. Atoms are given in Å from the guest, with z along the line, and at the core y normal to {111}. The crystal's nearest neighbours are 2.45 Å apart. An interstitial's clean site is the six nearest atoms of the clean cell. A Löwdin charge depends on its basis, and suits only a comparison of the two places.", "clean_core": {"period_ang": 8.02, "in_8.02_ang_of_line": {"rings_of_3_4_5_or_7_atoms": {"5": 4, "7": 8}, "atoms_without_their_four_usual_neighbours": {"As bonded to 1 As and 3 Ga": 2, "Ga bonded to 3 As and 1 Ga": 2}}, "shortest_and_longest_bonds_ang": {"Ga–As": [2.39, 2.62], "As–As": [2.59, 2.59], "Ga–Ga": [2.61, 2.61]}, "least_and_greatest_bond_angle_deg": [91, 127]}, "at_the_core": {"ang_from_the_core's_middle": 0.7, "clean_site's_Voronoi_volume_percent_over_the_crystal's": 3.7, "electron's_potential_energy_at_the_clean_site_over_the_far_atoms'_eV": 0.0, "nearest_atoms": "2 Ga at 1.98 Å", "host_atoms_that_moved_over_0.3_bonds": 0, "Lowdin_charge_e": -0.46, "moment_added_to_the_cell_muB": 0.0, "charge_correction_eV": 0.05, "atoms": ["F 0.00 0.00 0.00", "Ga -0.56 0.43 1.85", "Ga -0.61 0.36 -1.85", "As 1.21 -0.86 2.87", "As 1.20 -0.87 -2.87", "As -0.36 2.81 1.67", "As -2.76 -0.67 -1.67", "As -0.37 2.73 -2.33", "As -2.68 -0.63 2.32", "Ga 3.32 0.09 -1.78", "Ga 1.06 -3.18 1.78", "Ga -3.88 0.22 0.29", "Ga -1.58 3.56 -0.30", "Ga 2.01 3.39 1.13", "Ga -2.48 -3.09 -1.12", "As 3.18 2.49 -1.02", "As -1.24 -3.88 1.03", "Ga 3.42 0.14 2.47", "Ga 1.05 -3.29 -2.47"]}, "in_the_perfect_crystal": {"nearest_atoms": "4 Ga at 2.30–2.33 Å", "host_atoms_that_moved_over_0.3_bonds": 0, "Lowdin_charge_e": -0.52, "moment_added_to_the_cell_muB": 0.0, "charge_correction_eV": 0.06, "atoms": ["F 0.00 0.00 0.00", "Ga -2.17 -0.77 0.00", "Ga 0.01 2.32 0.00", "Ga 1.10 -0.78 -1.90", "Ga 1.10 -0.78 1.90", "As -2.37 1.68 0.00", "As -1.18 -1.68 -2.06", "As -1.18 -1.68 2.06", "As 1.20 1.68 -2.05", "As 1.20 1.68 2.06", "As 2.38 -1.68 0.00"]}}, "run_times": ["r²SCAN relaxation of the host alone in the dipole's cell, with a search for lower electronic states, in our DFT code (576 atoms): 50 s on one H100.", "a search of a defect's sites and shapes, with the learned potential PET-MAD, 2 runs (576 atoms): 275 to 357 s each on 16 vCPUs (AMD EPYC, Intel Xeon).", "r²SCAN relaxation of the defect in the dipole's cell, with a search for lower electronic states, in our DFT code, 12 runs (577 atoms): 48 to 211 s each on one H100.", "relaxations with a learned potential, and not DFT, 10 runs (577 atoms): 7 to 23 s each on one shared H100.", "HSE06 single point of the defect in the dipole's cell, with a search for lower electronic states, in our DFT code, 3 runs (577 atoms): 106 to 109 s each on one H100.", "HSE06 single point of the host alone in the dipole's cell, with a search for lower electronic states, in our DFT code (576 atoms): 85 s on one H200.", "r²SCAN relaxation of carriers that the clean core traps, in the dipole's cell, with a search for lower electronic states, in our DFT code, 3 runs (576 atoms): 52 to 392 s each on one H200.", "HSE06 single point of carriers that the clean core traps, in the dipole's cell, with a search for lower electronic states, in our DFT code, 2 runs (576 atoms): 87 to 94 s each on one H200.", "r²SCAN relaxation of carriers that the clean core traps, in the dipole's cell, with a search for lower electronic states, in our DFT code (576 atoms): 57 s on one H100.", "dielectric-dependent r²SCAN hybrid single point of the defect in the dipole's cell, with a search for lower electronic states, in our DFT code, 2 runs (577 atoms): 133 to 141 s each on one H100.", "dielectric-dependent r²SCAN hybrid single point of the host alone in the dipole's cell, with a search for lower electronic states, in our DFT code (576 atoms): 117 s on one H200.", "r²SCAN relaxation of the host alone in the perfect supercell, with a search for lower electronic states, in our DFT code (576 atoms): 41 s on one H100.", "r²SCAN relaxation of the defect in the perfect supercell, with a search for lower electronic states, in our DFT code, 8 runs (577 atoms): 47 to 129 s each on one H100.", "HSE06 single point of the defect in the perfect supercell, with a search for lower electronic states, in our DFT code, 2 runs (577 atoms): 102 to 110 s each on one H100.", "HSE06 single point of the host alone in the perfect supercell, with a search for lower electronic states, in our DFT code (576 atoms): 87 s on one H200.", "dielectric-dependent r²SCAN hybrid single point of the defect in the perfect supercell, with a search for lower electronic states, in our DFT code (577 atoms): 133 s on one H100.", "dielectric-dependent r²SCAN hybrid single point of the host alone in the perfect supercell, with a search for lower electronic states, in our DFT code (576 atoms): 114 s on one H200."]}